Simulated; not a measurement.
{"formula": "Sc5Ru", "space_group": "C2/m", "property": "relaxed structure and formation energy", "method": {"name": "r²SCAN", "program": "dft", "known_error": "On alloys and other crystals with few anions or none in our tests, it missed measured formation enthalpies by 0.05 eV per atom and volumes by 1.5% on average. Its competing phases and elements may have used one too. Put on one zero, their energies agreed within 0.13 meV per atom in nine of ten, but about one magnetic run in fifty ended in another state."}, "notes": ["A learned potential took the relaxation's first steps, and DFT finished it. No distortion of lower symmetry was looked for, except any that an order of spins or orbitals brings, so the crystal may be unstable against one.", "The hull is built from a list of measured and predicted phases of these elements, in the same method. Most of those were relaxed by a learned potential and then loosely by DFT, which in a few left the potential's cell as it was.", "In our tests the cohesive energies of 22 transition metals missed by 0.4 eV per atom on average, and a compound carries its elements' errors in proportion.", "The states at the Fermi level are averaged over about 0.1 eV.", "A label such as Sc1 counts that element's sites, in the structure's order.", "The formation energy is relative to hcp Sc (ferromagnetic in r²SCAN, unlike the real metal; the moments lower it by about 40 meV per atom) and hcp Ru.", "Our list of phases has no other structure of this formula, so none was compared.", "r²SCAN can give a metal moments that are too large, or that the real one lacks, and can choose the wrong order."], "structure": {"cell": {"a": 11.196, "b": 3.312, "c": 7.728, "beta": 111.51}, "sites": [["Sc", "2a", 0, 0, 0], ["Sc", "4i", 0.3355, 0, 0.2106], ["Sc", "4i", 0.3651, 0, 0.6309], ["Ru", "2c", 0, 0, 0.5]], "relaxed_in": "r²SCAN", "before_relaxation": {"source": "a calculated one from the Alexandria database", "space_group": "C2/m", "cell": {"a": 11.179, "b": 3.317, "c": 7.668, "beta": 111.75}, "sites": [["Sc", "2a", 0, 0, 0], ["Sc", "4i", 0.3357, 0, 0.2112], ["Sc", "4i", 0.3636, 0, 0.6345], ["Ru", "2c", 0, 0, 0.5]]}}, "values": {"formation_energy_eV_per_atom": -0.224, "energy_above_hull_meV_per_atom": 33, "cohesive_energy_eV_per_atom": 4.63, "band_gap_eV": 0.0, "states_at_fermi_level_per_eV_per_atom": 0.77, "unenhanced_sommerfeld_coefficient_mJ_per_K2_per_mol_of_atoms": 1.82, "density_g_per_cm3": 4.06, "volume_Å3_per_atom": 22.22, "magnetic_order": "antiferromagnetic", "kind_of_order_is_decided_in_this_method": true, "net_moment_μB_per_formula_unit": 0.0, "dimensions_of_bonding": 3, "is_polar": false, "nearest_neighbours_Å": {"Sc–Ru": 2.68, "Sc–Sc": 3.11}, "neighbours": {"Sc1": "12 Sc (4 at 3.16, 6 at 3.31 and 2 at 3.50 Å)", "Sc2": "2 Ru at 2.85 Å and 11 Sc at 3.12 to 3.53 Å", "Sc3": "2 Ru at 2.68 Å (76° apart) and 10 Sc at 3.11 to 3.36 Å", "Ru": "8 Sc (4 at 2.68 and 4 at 2.85 Å) [cube]"}, "shortest_distances_of_other_pairs_Å": {"Ru–Ru": 3.31}, "lowest_mixture_of_other_formulas": [{"formula": "Sc11Ru4", "space_group": "Fm-3m", "share_of_atoms": 0.625, "formation_energy_eV_per_atom": -0.411, "structure_is_from": "the Materials Project"}, {"formula": "Sc", "share_of_atoms": 0.375}], "energy_above_that_mixture_meV_per_atom": 33}, "notes_on_the_results": {"notes": ["The relaxed crystal is itself among the listed phases, one from Alexandria."]}, "run_times": {"relaxation_and_ground_state": ["The learned potential PET-MAD, first guess at the structure, which DFT may not use (6 atoms): 10 s on 4 vCPUs (Intel Xeon).", "r²SCAN single point, 6 runs (6 atoms): from 12 s (288 k-points, light settings) to 65 s (288 k-points, spin-polarised, light settings) on 4 vCPUs (AMD EPYC), summing to 3.3 min.", "r²SCAN single point, 13 runs (spin-polarised): from 15 s to 56 s (both of those: 12 atoms, 144 k-points, light settings) on 16 vCPUs (AMD EPYC), summing to 6.5 min.", "r²SCAN relaxation, 3 runs (spin-polarised): from 23 s (6 atoms, 288 k-points, 5 steps) to 80 s (12 atoms, 400 k-points, 4 steps) on 16 vCPUs (AMD EPYC), summing to 2.1 min.", "r²SCAN single point (12 atoms, 144 k-points, spin-polarised, light settings): 69 s on 16 vCPUs (AMD EPYC).", "r²SCAN single point with band energies (12 atoms, 400 k-points, bands at 250 k-points, spin-polarised): 54 s on 16 vCPUs (AMD EPYC).", "Together these used 3.1 vCPU-hours."]}}